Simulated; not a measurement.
{"material": "Fm-3m NdTe(100) on Fm-3m LaBi(100)", "family": "joints between two conductors", "design": {"substrate": "LaBi", "film": "NdTe", "fit": 1}, "method": "One abrupt interface between two stoichiometric slabs in vacuum, at 0 K, with the film strained to the substrate. Indices are on the axes of each space group's standard setting. Each crystal was relaxed beforehand in r²SCAN+rVV10 in VASP. The learned potential PET-MAD ranked its faces and endings, and with D3 chose the arrangement, and but for magnetic metals and some other magnets set the film's thinning and inner displacements and each slab's far face, which DFT holds as they are. r²SCAN+rVV10 in our DFT code (PAW, 480 eV, dipole correction) relaxed up to 6 Å on each side of the interface, and the same atoms of each slab alone, for up to three pairs of endings. The values are those of the pair with the highest work of separation less the cost of its two cuts, which is the potential's less what the bare slabs gain in DFT.", "check_against_measurements": {"summary": "The works were compared with published values for 30 pairs. The 6 pairs of solid elements, whose values rest on estimated surface energies, were 0.27 J/m² off (root mean square), but the 24 of a metal on a carbide, nitride or boride, mostly measured as liquid drops and then raised by 28% (the median by which the solid metals' calculated surface energies exceed their liquids' measured surface tensions), were 1.3 J/m² too high on average, and their differences hardly beat predicting none (1.15 against 1.26 J/m²). The work functions of 41 faces, nearly all of elements, were 0.31 eV off, and 0.11 eV too low on average. Works between other compounds, and the distance, are unchecked. About a fifth of the library was added after this comparison: most of its magnets, ordered alloys and semimetals, every crystal of over 24 atoms, and those with Pr, Nd or a noble gas.", "properties": {"work of separation": {"bar": "missed, with an error in a change of 1.18 J/m², against a bar of 0.45 and 1.44 for predicting no change", "least_change_taken_as_resolved": "1.45 J/m²"}, "contact potential": {"bar": "missed, with an error in a change of 0.41 eV, against a bar of 0.30 and 0.82 for predicting no change", "least_change_taken_as_resolved": "0.45 eV"}}}, "warnings": ["The 4f electrons of Nd are held in the core, as for a trivalent atom, by pslibrary's PAW files with an added f projector that was set by agreement with VASP.", "Nothing tests how far the two crystals would react in time, or whether this interface could be grown. Other faces, endings or oxygen contents can give very different values."], "caution": "Some of these results are doubtful; see the notes after them.", "substrate": {"formula": "LaBi", "space_group": "Fm-3m", "lattice_lengths_A": [6.63, 6.63, 6.63], "face": "(100)", "cells_in_the_ending": 1, "outer_planes_before_relaxing": "LaBi, LaBi at 3.3 Å", "on_the_relaxed_bare_face": "each element's outermost atom lies at a depth of 0.0 Å for Bi and 0.2 Å for La", "bare_work_function_eV": 3.82}, "film": {"formula": "NdTe", "space_group": "Fm-3m", "lattice_lengths_A": [6.339, 6.339, 6.339], "face": "(100)", "cells_in_the_ending": 1, "outer_planes_before_relaxing": "NdTe, NdTe at 3.2 Å", "on_the_relaxed_bare_face": "each element's outermost atom lies at a depth of 0.0 Å for Te and 0.4 Å for Nd", "note": "The lattice lengths are the unstrained crystal's, and the bare levels the strained film's.", "bare_work_function_eV": 2.89}, "fit": "1 cell of NdTe(100) on 1 of LaBi(100), with [01-1] along [011], in 22.0 Å² and 16 atoms; the film is strained by +4.6% and +4.6% in the plane and −1.2% along its normal", "values": {"work_of_separation_J_per_m2": 1.36, "shortest_distance_across_A": 3.21, "contact_potential_eV": -0.93}, "standard_errors": {"contact_potential_eV": 0.09}, "definitions": {"work_of_separation_J_per_m2": "The energy to part the interface into two relaxed slabs, with the film still strained.", "shortest_distance_across_A": "The shortest distance between an atom of the substrate and one of the film.", "contact_potential_eV": "The film's work function less the substrate's, on the bare faces that join.", "standard_errors": "Rough allowances for tied endings, a field in a slab, charge in r²SCAN's bands or a semimetal's gap on the k-mesh. They aren't statistical, and leave out the method's own error."}, "search": ["the learned potential PET-MAD, with D3's dispersion, relaxed 32 placings, and has a work of separation of 1.32 J/m² for this one", "LaBi ends, before relaxing and in one cell of its face, in LaBi, LaBi at 3.3 Å", "NdTe ends, before relaxing and in one cell of its face, in NdTe, NdTe at 3.2 Å", "the potential has no spin, and was given La in place of Nd"], "other_endings": [], "bonding": "shortest distance across 3.21 Å (Nd–Bi, the film's atom first); contacts within 1.17 times their covalent radii and 0.7 Å of both atoms' shortest: Nd–Bi 4.5 per nm² at 3.21 Å, Te–La 4.5 per nm² at 3.26 Å", "structure": {"cell_A": [[4.688, 0.0, 0.0], [0.0, 4.688, 0.0], [0.0, 0.0, 36.0]], "symbols": "La Bi La Bi La Bi La Bi Nd Te Nd Te Nd Te Nd Te", "substrate_atoms": 8, "positions_from_the_learned_potential_A": [[2.34, 2.36, 6.65], [4.68, 0.02, 6.52], [4.69, 0.01, 9.8], [2.34, 2.35, 9.86], [2.34, 2.35, 13.14], [4.68, 0.0, 13.15], [0.01, 4.69, 16.4], [2.35, 2.35, 16.5], [4.61, 0.03, 29.11], [2.26, 2.37, 29.48], [2.26, 2.39, 26.17], [4.6, 0.05, 26.05], [0.02, 0.02, 22.93], [2.35, 2.37, 22.92], [2.35, 2.32, 19.7], [0.01, 4.67, 19.71]], "relaxed_positions_A": [[2.34, 2.36, 6.65], [4.68, 0.02, 6.52], [4.69, 0.01, 9.8], [2.34, 2.35, 9.86], [2.34, 2.35, 13.15], [4.69, 0.01, 13.14], [0.0, 4.7, 16.42], [2.35, 2.36, 16.49], [4.6, -0.01, 28.97], [2.26, 2.33, 29.34], [2.25, 2.35, 26.03], [4.6, 0.01, 25.91], [0.04, 0.02, 22.84], [2.37, 2.37, 22.85], [2.34, 2.35, 19.7], [-0.01, 4.69, 19.68]], "largest_force_eV_per_A": 0.038}, "notes_on_the_results": {"warnings": ["LaBi has few states at its Fermi level, which its faces, strain or doping can therefore move, and it's calculated without spin–orbit coupling. On this k-mesh its slab shows a gap of 0.19 eV, within which that level is unsure, and the standard errors allow half of it."]}, "run_times": ["structure search with the learned potential PET-MAD and D3 (16 atoms): 50 s on 16 vCPUs (AMD EPYC).", "r²SCAN+rVV10 relaxation of a slab in our DFT code, 3 runs (8 to 16 atoms): 27 to 82 s each on 16 vCPUs (AMD EPYC, Intel Xeon).", "r²SCAN+rVV10 single point of a slab in our DFT code, 3 runs (8 to 16 atoms): 19 to 95 s each on 16 vCPUs (AMD EPYC, Intel Xeon)."]}